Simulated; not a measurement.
{"fragment": "Mo(HN(CH3)2)(N(CH3)2)(NH)", "formula": "MoC4H14N3", "face": "β-Mo₂N(001)", "about": "Part of a network of reactions for the thermal atomic layer deposition of Mo2N on itself. The slab was cut from the crystal at rev-vdW-DF2's lattice (a = 4.244, c = 7.987 Å), and is 10.3 Å thick, with its lowest 67% of atoms held and Mo and N outermost. In rev-vdW-DF2 it had the lowest surface energy of 12 endings with the film's own formula, of 8 low-index faces that aren't polar, each in its smallest cell. In rev-vdW-DF2's tests of this slab with Cl, CO and an adatom, a finer k-mesh than the energies' moved an energy of adsorption by up to 0.03 eV (1.3%), a wider cell (where the site was the same) by 0.01 eV (0.4%), and more held layers by 0.01 eV (0.6%), where the percentages are of those energies' mean size. In rev-vdW-DF2 3.5% of the bulk crystal's phonon modes are imaginary, down to 125i cm⁻¹, so it may distort, though this slab didn't. By that functional's static energies this ending would take up more N wherever the film is stable, so a lone fragment here binds to a face that would probably be partly covered. Vibrations are taken on a rigid slab, so by the reduced mass the stretch of a bond to one of its N, other than H's, can be a quarter or more too low. The film is taken to be this form of the crystal, though it may grow in another, or be amorphous.", "method": "Plane-wave PAW DFT. rev-vdW-DF2 made the structures and vibrations, from starts that learned potentials proposed, and r²SCAN+rVV10, optB88-vdW and RPBE are single points on those structures. optB88-vdW is close kin to rev-vdW-DF2, so their agreement shows little, and RPBE has no dispersion, so it binds large fragments too weakly. A star marks what is adsorbed. Each fragment is alone in its cell on a clean face, where a film that grows is crowded and rough. Energies are electronic, with no zero-point energy unless they say so. The slab is Mo72N36, with its lowest 72 atoms held, in a cell of 1.08 nm² by 30 Å, with a dipole correction. Its k-mesh is 2×2 shifted for structures and 3×3 shifted for energies, which are extrapolated from a Gaussian smearing of 0.2 eV. Each energy had a search for lower electronic states. rev-vdW-DF2's also tested for a magnet, and the other methods have spin only where it found one. Free molecules and solids were relaxed in rev-vdW-DF2 too, in cells and meshes of their own, and each method has one cutoff for them and the slab. Atoms count as bonded within 1.22 times the sum of their covalent radii plus 0.1 Å, and hollows of different stacking aren't told apart. Wavenumbers are with the slab held still, so by the reduced mass the stretch of a bond to one of its atoms is too low, by up to about half where that atom is much the lighter.", "search": "The learned potential PET-MAD relaxed 112 starts, which were made by docking it at random sites. It then tried 96 changes to the lowest. Another learned potential relaxed 144 more starts. DFT relaxed 5 of the proposed structures.", "known_errors": ["Against 9 binding energies of H, O and small molecules on Ru, Rh and Ir, derived from measurements, the mean absolute error was 0.33 eV (29% of the mean size) in rev-vdW-DF2, 0.49 (43%) in r²SCAN+rVV10, 0.33 (29%) in optB88-vdW and 0.29 (25%) in RPBE. In rev-vdW-DF2, all of them were too strong. RPBE's error is mostly that of NH₃ and two alkanes, which it binds too weakly or not at all. In rev-vdW-DF2, 7 differences between them of over 0.2 eV (0.61 on average) were 25% off, and 100% had the right sign. So rev-vdW-DF2 missed our pass mark (0.2 eV and 25%, with differences under 50% off and 85% right in sign). Trends between faces are barely tested. No measured case had a halogen, a precursor or a large ligand, or was on Mo or a compound.", "In all 26 whole reactions that were checked against tabulated enthalpies (of metal halides, carbonyls and RuO₄), all four methods put the way from the gaseous precursor to the film too far uphill, by a mean 1.6 to 1.9 eV a molecule (47% to 57% of the mean size). Their spread doesn't show this error, and how it's shared among the steps is unknown.", "A random 75 early fragments were searched again, about three times as hard and from another seed. In rev-vdW-DF2 that found a state over 0.1 eV lower (3% of a mean formation energy) in 6 of them, by at most 0.8 eV. The larger ones among them had had about 50 to 65 starts on PET-MAD, where later ones have 112."], "formation_energy_eV": {"reaction": "Mo(solid) + 4 CH4(g) + 3 NH3(g) → Mo(HN(CH3)2)(N(CH3)2)(NH)* + 5.5 H2(g)", "rev-vdW-DF2": 1.39, "r²SCAN+rVV10": 1.65, "optB88-vdW": 1.15, "RPBE": 4.26, "range": "3.11 eV, 147% of their mean size (0.50 eV without RPBE)", "signs": "agree"}, "in_rev-vdW-DF2": {"bonded": "Mo to 4 Mo; N to 1 Mo (×2)", "bonds_to_the_slab_Å": {"Mo1–Mo(s)": [2.65, 2.69, 2.79, 2.83], "N16–Mo(s)": [2.21], "N21–Mo(s)": [2.03]}, "own_bonds_Å": {"Mo1–N6": 2.3, "C2–N6": 1.48, "N6–C8": 1.48, "Mo1–N16": 2.18, "C12–N16": 1.47, "N16–C17": 1.47, "Mo1–N21": 1.9}, "bader_charge_e": -0.4, "bader_charges_e": {"Mo1": 0.88, "C2": 0.3, "N6": -0.97, "C8": 0.31, "C12": 0.3, "N16": -1.09, "C17": 0.3, "N21": -1.15}, "work_function_eV": {"clean": 4.15, "with_it": 2.64}, "d_band_centre_of_the_bonded_atoms_when_clean_eV": -0.3, "largest_move_of_a_slab_atom_Å": 0.15, "wavenumbers_cm-1": "36 71 85 101 114 136 155 173 188 198 217 222 237 253 264 280 310 321 395 413 459 487 504 517 685 745 878 903 974 995 1004 1043 1053 1102 1108 1110 1184 1187 1231 1365 1388 1391 1398 1408 1416 1424 1426 1434 1443 1445 1449 1451 2811 2821 2843 2848 2909 2911 3008 3010 3026 3031 3044 3045 3353 3399", "poses_and_their_eV_above_it_on_the_structures_mesh": [["Mo to 4 Mo; N to 1 Mo (×2)", 0.0], ["Mo to 4 Mo; N to 1 Mo (×2)", 0.09], ["Mo to 4 Mo and 1 N; N to 1 Mo; N to 2 Mo", 0.27]], "structure_Å": "Mo1 0.00 0.00 1.57; C2 1.45 -0.47 4.36; H3 2.21 0.25 4.04; H4 1.46 -0.55 5.46; H5 1.69 -1.44 3.91; N6 0.13 -0.02 3.87; H7 -0.56 -0.73 4.14; C8 -0.30 1.25 4.48; H9 -0.29 1.18 5.59; H10 0.39 2.05 4.17; H11 -1.30 1.51 4.13; C12 -1.13 -2.74 2.63; H13 -1.05 -2.60 3.74; H14 -0.16 -3.10 2.26; H15 -1.89 -3.53 2.48; N16 -1.53 -1.50 1.97; C17 -2.75 -1.02 2.65; H18 -3.58 -1.75 2.51; H19 -3.06 -0.04 2.28; H20 -2.58 -0.95 3.75; N21 1.32 1.35 1.74; H22 1.86 1.90 2.42; Mo(s) 1.47 1.50 -0.28; Mo(s) -1.56 -1.51 -0.24; Mo(s) 1.37 -1.41 -0.21; Mo(s) -1.45 1.41 -0.21"}, "run_times": ["a search for a fragment's poses with the learned potential PET-MAD (130 atoms): 1,431 s on 16 vCPUs (Intel Xeon).", "relaxations with a learned potential, and not DFT (130 atoms): 40 s on one shared H100.", "rev-vdW-DF2 relaxation of a slab, 6 runs (108 to 130 atoms): 56 to 1,433 s each on 16 vCPUs (AMD EPYC, Intel Xeon).", "rev-vdW-DF2 single point on a slab, with a search for lower electronic states, 3 runs (108 to 130 atoms): 44 to 1,060 s each on 16 vCPUs (AMD EPYC, Intel Xeon).", "r²SCAN+rVV10 single point on a slab, with a search for lower electronic states, 2 runs (108 to 130 atoms): 206 to 218 s each on 16 vCPUs (AMD EPYC).", "optB88-vdW single point on a slab, with a search for lower electronic states, 2 runs (108 to 130 atoms): 107 to 167 s each on 16 vCPUs (Intel Xeon).", "RPBE single point on a slab, with a search for lower electronic states, 2 runs (108 to 130 atoms): 61 to 80 s each on 16 vCPUs (AMD EPYC).", "rev-vdW-DF2 force constants of an adsorbate by finite differences in the DFT code, 4 runs (130 atoms): 843 to 2,607 s each on 16 vCPUs (AMD EPYC, Intel Xeon)."]}